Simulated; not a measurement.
{"formula": "Rb4MnBr6", "space_group": "R-3c", "property": "lattice thermal conductivity", "of": {"temperature_K": 600}, "method": {"name": "the phonons' Boltzmann equation with three-phonon, four-phonon and isotope scattering but none by spins, and wave-like tunnelling between branches, on forces from r²SCAN+U+rVV10", "program": "The DFT code, phono3py 4.13 and FourPhonon 1.3, with our own scripts for the force constants", "known_error": "In our tests near 300 K, some in PBEsol, crystals that were too anharmonic for this method or had imaginary modes came out at 0.3 to 4 times the measured value."}, "notes": ["The crystal is taken as perfectly ordered, and any mixing of its elements on one kind of site, as in a solid solution, would usually lower the conductivity, and greatly if their masses differ widely.", "The forces are those of the antiferromagnetic state that was calculated, at 0 K. Heat that the spins carry is left out, and so is their scattering of phonons. That scattering would lower the lattice's part, above all where the spins are disordered. In our test at 300 K, MnF₂, MnO and MnTe, and NiO and Fe₂O₃ with a U, came out at 0.7 to 1.4 times their measured conductivities, but Cr₂O₃ at 3.4 times.", "An element's sites are numbered in the order in which the structure lists them.", "Wavevectors q are in the reciprocal axes of the conventional cell.", "The remaining notes are on the crystal's structure and ground state.", "In our tests on five chlorides and bromides, the gap in r²SCAN with a U was up to 1.5 eV too narrow.", "r²SCAN+U+rVV10 can choose the wrong magnetic order, or give one to a crystal that really has none."], "caution": "Some of these results are doubtful; see the notes after them.", "values": {"conductivity_W_per_m_K": null}, "structure": {"cell": {"a": 12.842, "c": 16.158}, "sites": [["Rb", "6a", 0, 0, 0.25], ["Rb", "18e", 0.3738, 0, 0.25], ["Mn", "6b", 0, 0, 0], ["Br", "36f", 0.028, 0.1865, 0.4024]], "relaxed_in": "r²SCAN+U+rVV10 (U = 1.7 eV on Mn)", "starting_structure": "a calculated one from the Materials Cloud three-dimensional crystals database, as copied in the data set Massive Atomic Diversity"}, "ground_state": {"method": "r²SCAN+U+rVV10", "program": "dft", "energy_above_hull_meV_per_atom": 0, "magnetic_order": "antiferromagnetic", "kind_of_order_is_decided_in_this_method": false}, "notes_on_the_results": {"notes": ["The conductivity isn't settled, since in displacements as large as thermal motion's at 600 K the cubic forces are 41.4% of the harmonic ones, and we trust force constants of the lattice at rest only up to 30%. The fitted force constants give no imaginary phonon.", "Its phonons' widths are on average 14.2% of their frequencies, where we trust this perturbation theory only up to 8%. Without four-phonon scattering, whose calculated rates are unsure once they are so high, the mean width would be 9.0%. The solution itself came to 0.29 W/(m K), as a mean over directions. That and the figures below may be far off, and count as no values. In our tests, crystals that were too anharmonic mostly came out at 0.4 to 0.9 times their measured conductivities, but CuI at 4 times. The force constants were fitted to the forces in 64 randomly displaced supercells, with Born charges found by perturbation theory with PBEsol+U, on the crystal as relaxed in that, with a U of 3.9 eV on Mn.", "By direction, the solution came to 0.26 W/(m K) in the plane of a and b, and 0.35 along c.", "The heat capacity is 1.18 MJ/(m³ K). In displacements as large as classical thermal motion's, the cubic forces are 41% of the harmonic ones. The strongest bonds set that figure, which says little of a loosely held atom. Over all the modes, most of which carry little heat, the phonons' widths are on average 14.2% of their frequencies, and would be 9.0% without four-phonon scattering. Four-phonon collisions make 18% of the scattering of those that carry the heat.", "Half of the heat is carried by phonons below 25 cm⁻¹, and nine tenths below 72, in a spectrum that reaches 173. Half is carried by free paths of over 3.5 nm, in modes that hold 0.88% of the heat capacity. Half is carried by phonons that are faster than 1.4 km/s, and half by those that live longer than 2.1 ps. These medians follow whichever modes still carry the heat, so more scattering can raise them.", "By frequency, in steps of 10 cm⁻¹ from zero, the shares of the heat are 7, 32, 24, 13, 7, 4, 3, 3, 2 and 2%, with 4% above 100. By branch, counted from the lowest at each wavevector, the first 6 carry 20, 23, 18, 8, 7 and 1%, and the other 60 together 23%.", "These are the 8 modes with the largest shares of the heat on this mesh of 375 wavevectors, each with its number of equivalent wavevectors, its frequency, speed and lifetime, and their joint share: branch 3 at q = (1/5, 0, 0), ×6, 16 cm⁻¹, 2.6 km/s, 5.6 ps, 5.3%; branch 2 at q = (1/5, 0, 0), ×6, 10 cm⁻¹, 1.7 km/s, 9.1 ps, 3.6%; branch 3 at q = (1/5, 0, 1/5), ×6, 20 cm⁻¹, 2.7 km/s, 4.1 ps, 3.3%; branch 1 at q = (1/5, 0, 0), ×6, 9 cm⁻¹, 1.5 km/s, 11 ps, 3.3%; branch 3 at q = (0, 0, 1/5), ×2, 13 cm⁻¹, 3.0 km/s, 11 ps, 3.2%; branch 3 at q = (0, 1/5, 1/5), ×6, 21 cm⁻¹, 2.7 km/s, 3.0 ps, 2.5%; branch 2 at q = (0, 1/5, 1/5), ×6, 12 cm⁻¹, 1.6 km/s, 8.8 ps, 2.4%; branch 2 at q = (1/5, 0, 1/5), ×6, 12 cm⁻¹, 1.6 km/s, 7.8 ps, 2.2%. The modes nearest Γ also stand for the longer waves that the mesh misses, so their shares, and those of the lowest frequencies, depend on the mesh. The four-phonon rates are sampled at random, so the lifetime and share of a mode that is scattered mostly that way can be far off.", "It would be 11% higher without four-phonon scattering, the same with one isotope of each element, and the same by relaxation times. Tunnelling between modes gives 58% of it, or 0.17 W/(m K), which is left out of the shares of the heat above. Our own correction for the longest sound waves, which phono3py's mesh samples poorly, gives 6% of the conductivity. In grains of 100 nm, whose walls scatter every phonon, it is 0.28 W/(m K), or 97% as much. That includes 0.17 W/(m K) of tunnelling, which was calculated again with the walls' scattering added to the modes' widths. Of the heat in those grains, tunnelling aside, half is carried below 26 cm⁻¹ and nine tenths below 75, and the lowest three branches carry 59%. With tunnelling, the conductivity within such a grain is 0.25 W/(m K) along a, 0.25 along b and 0.34 along c. Tunnelling isn't calculated again for the mean values without four-phonon scattering and with one isotope of each element, but is held at 0.17 W/(m K).", "By the fitted force constants, the lowest optical mode at Γ is 24 cm⁻¹, with 58% of its kinetic energy on Rb (38% on Rb1 and 19% on Rb2) and 42% on Br; and the lowest mode of the waves that double the cell, at q = (1/2, 0, 1/2), is 25 cm⁻¹, with 48% of its kinetic energy on Rb (26% on Rb2 and 22% on Rb1) and 48% on Br. Under 40 cm⁻¹ the fit can be off by tens of cm⁻¹, and can hide a weak instability. A mode can be low because its atoms are heavy, so these shares needn't show which atom is held most loosely.", "At 600 K its phonons are strongly damped. Heat then also shifts their frequencies, which is left out, and can change the value by a third or more.", "A separate calculation of its harmonic spectrum, by frozen waves, found no imaginary mode at its own wavevectors.", "The remaining notes are on the crystal's structure and ground state.", "The magnetic order is undecided, since the lowest states are too close to rank with confidence. The spins lie 7.9 Å or more apart and hardly couple, so they would be paramagnetic at all but the lowest temperatures.", "The gap depends on the order: in r²SCAN+U+rVV10 and on the same k-points, another state, with a net moment of 5.0 μB per formula unit, has a gap that is 0.18 eV narrower."]}, "run_times": {"this_property": ["Drawing of randomly displaced supercells: 2 s on 4 vCPUs (AMD EPYC).", "r²SCAN+U+rVV10 single point, 68 runs (spin-polarised): from 13 s (66 atoms, 1 k-point) to 71 s (110 atoms, 4 k-points) on 16 vCPUs (AMD EPYC), summing to 34 min.", "PBEsol+U single point (22 atoms, 3×3×3 k-mesh, spin-polarised): 17 s on 4 vCPUs (AMD EPYC).", "PBEsol+U relaxation, 3 runs (22 atoms, spin-polarised): from 13 s (3×3×3 k-mesh, 4 steps) to 17 s (54 k-points, 2 steps) on 16 vCPUs (AMD EPYC), summing to 46 s.", "PBEsol+U single point with band energies, 3 runs (22 atoms, 54 k-points, spin-polarised): from 19 s (bands at 15 k-points) to 28 s (bands at 28 k-points) on 16 vCPUs (AMD EPYC), summing to 68 s.", "PBEsol+U DFPT permittivity and Born charges with their ground state (22 atoms, 3×3×3 k-mesh, further k-points of its own for the field's response, spin-polarised): 62 s on 16 vCPUs (AMD EPYC).", "phono3py and FourPhonon, phonon Boltzmann transport with three-phonon scattering and randomly sampled four-phonon processes, after a fit of force constants to given forces (22 atoms, 375 three-phonon q-points): 7.1 min on 16 vCPUs (AMD EPYC).", "Together these used 12 vCPU-hours."]}}